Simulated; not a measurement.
{"formula": "AlSbO3", "space_group": "R-3", "property": "refractive index and optical absorption", "method": {"name": "r²SCAN+rVV10 by independent particles, moved to HSE06's gap, without excitons, local fields, phonons or spin–orbit coupling", "program": "dft", "known_error": "In our tests on 54 crystals with direct gaps over 1.2 eV, it missed the refractive index measured below the gap by 3% on average, while Abbe numbers were about a quarter too high, and absorption near the edge was often only half the measured."}, "notes": ["Local fields would lower the index and the absorption most for light polarised perpendicular to its layers. In our tests on four layered semiconductors, that index less the one within the layers was 0.2 to 0.6 too high, so a large birefringence may be half the real one, and a small one many times too small or of the wrong sign. If p, d or f levels of Sb form a band edge, spin–orbit coupling mixes them, which can brighten a weak or forbidden transition, though not one that parity forbids.", "The onsets share the error of HSE06's gap. In our tests on 31 oxides and halides of Zn, Cd, Ga, In, Ge, Sn or Sb, HSE06's gap was nearly always narrower than the measured one, by 0.55 eV on average.", "Coordinates of k are in the reciprocal axes of the conventional cell.", "The remaining notes are on the crystal's structure and ground state.", "The gap in r²SCAN+rVV10 is typically 20 to 30% too narrow, by our tests."], "caution": "The crystal's structure or ground state is in some doubt; see the notes after the results.", "structure": {"cell": {"a": 4.869, "c": 20.296}, "sites": [["Al", "6c", 0, 0, 0.1667], ["Sb", "6c", 0, 0, 0.4013], ["O", "18f", 0.0003, 0.3528, 0.5511]], "relaxed_in": "r²SCAN+rVV10", "starting_structure": "a calculated one from the Alexandria database"}, "values": {"refractive_index_at_long_wavelengths": 1.91, "electronic_permittivity": 3.66, "refractive_index_at_589_nm": 1.96, "refractive_index_at_589_nm_by_polarisation": {"across c": 2.0, "along c": 1.88}, "birefringence_at_long_wavelengths": 0.099, "birefringence_at_589_nm": 0.112, "abbe_number": 26, "onset_of_direct_absorption_at_1_per_μm_eV": 4.73, "onset_above_band_gap_eV": 0.91, "onset_of_direct_absorption_at_10_per_μm_eV": 4.77, "direct_absorption_at_589_nm_per_μm": 0, "efficiency_of_an_ideal_solar_cell_0.5_μm_thick_by_direct_absorption_percent": 0.0}, "ground_state": {"method": "r²SCAN+rVV10", "program": "dft", "energy_above_hull_meV_per_atom": 1, "magnetic_order": "none"}, "notes_on_the_results": {"notes": ["Every transition is moved up by 0.85 eV, which makes the least direct gap 4.73 eV, as in HSE06. The band gap in HSE06 is 3.83 eV, and without phonons nothing is absorbed between the two.", "The transition across r²SCAN+rVV10's least direct gap, at a point near k = (0.31, 0.29, 0.67), is weak: its Kane energy 2|p|²/m is 0.91 eV, as a mean over polarisations (1.3 across c and 0.08 along c). The first transition at that point whose mean Kane energy is 1 eV or more lies 1.39 eV higher. But absorption is strong just above that gap, so the transition across the least direct gap doesn't describe the edge.", "The polarisations' onsets lie close together: their spread, from where one reaches 1 per μm to where all do, is 0.03 eV.", "Up to 12 eV, the mean ε₂, smoothed, has 5 peaks, of which the lowest in energy and the most prominent are 5.1 at 5.6 eV, 4.0 at 6.6 eV, 3.8 at 8.4 eV and 3.3 at 9.5 eV.", "The remaining notes are on the crystal's structure and ground state.", "Learned potentials relaxed some other structures of this formula and put them higher, and DFT didn't calculate them, so one may still be lower."]}, "run_times": {"this_property": ["HSE06 single point with band energies (10 atoms, 49 k-points, bands at 3 k-points): 9 s on 16 vCPUs (AMD EPYC).", "r²SCAN+rVV10 single point with independent-particle optics, 2 runs (10 atoms, 196 k-points): 13 s (1 k-point for the optics, 18 empty bands) and 2.6 min (31 empty bands) on 4 vCPUs (AMD EPYC).", "Together these used 14 vCPU-minutes."]}}